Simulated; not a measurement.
{"material": "amorphous As₂₆Ge₂₆Ga₁₇Se₃₁", "family": "selector and phase-change alloys", "design": {"base": "As", "second": "Se", "second_percent": 31, "third": "Ga", "third_percent": 17, "fourth": "Ge", "fourth_percent": 26}, "nominal_atomic_percent": {"As": 26.0, "Ga": 17.0, "Ge": 26.0, "Se": 31.0}, "method": "One cell of this glass, which learned potentials quenched from the melt and DFT then relaxed. One cell's values scatter about the glass's. The melts were cooled under a load, which was chosen to bring six trial glasses near their measured densities. So fast a quench leaves more disorder than a real glass has, and the composition may really crystallise or unmix. VASP then calculated the cells in r²SCAN+rVV10 at one k-point, without spin. A cell counts as relaxed if no force is over 0.15 eV/Å. A learned potential proposes how the ions follow a strain or a field, and directions in which it slides are pinned. That can leave one cell's modulus a fifth too high. The moduli are Voigt's averages, an upper bound. Neighbours are counted within 0.4 Å of the sum of their covalent radii but not across four-membered rings, and their means are over the atoms. The mean bond length averages each kind of bond's median. The formation energy is from the elements' crystals and molecules, whose runs had their own cutoff and k-meshes, with no correction. The electrons' responses are plain r²SCAN's. The spectrum is of independent electrons on a finer mesh, with the empty bands raised by HSE06's shift. Tauc's line is fitted where α is 100,000 to 400,000 per cm. The index is at 1550 nm, from that spectrum alone. The index leaves out the defects' absorption, below the Tauc gap or under 0.25 eV in r²SCAN. A nearly gapless cell's index can be a fifth from the others'.", "check_against_measurements": {"summary": "Against measurements on chalcogenide films and glasses, this method's mean error, and its root-mean-square error in a change, were: density 3% low and 4% (32 cases, and 1 with no value); Young's modulus 14% low and 20% (32 cases); index 7% high and 11% (18 cases); dielectric constant κ 4% high and 24% (8 cases, and 2 with no value); Tauc gap 22% low and 29% (27 cases). Over amorphous materials of all sorts, they were 1% high and 2% for 50 bond lengths, and 1% high and 13% for 53 coordination numbers. Between like materials the Tauc gap did no better than predicting no change. There were too few cases to judge dielectric constant κ. No formation energy or thermal conductivity was compared.", "properties": {"density": {"bar": "met", "least_change_taken_as_resolved": "10%"}, "Young's modulus": {"bar": "missed, with an error in a change of 20%, against a bar of 13% and 44% for predicting no change", "least_change_taken_as_resolved": "22%"}, "refractive index": {"bar": "missed, with an error in a change of 11%, against a bar of 3.5% and 22% for predicting no change", "least_change_taken_as_resolved": "13%"}, "mean bond length": {"bar": "missed, with an error in a change of 2.7% among films, against a bar of 2% and 22% for predicting no change", "least_change_taken_as_resolved": "4%"}, "mean coordination number": {"bar": "missed, with an error in a change of 13% (15% among films), against a bar of 10% and 69% for predicting no change", "least_change_taken_as_resolved": "17%"}}, "failed": {"Tauc gap, between like materials": "an error in a change of 29%, against a bar of 9% and 24% for predicting no change"}}, "doubts": ["Its gap in r²SCAN is under 0.25 eV on the spectrum's finer mesh, and defect levels often inflate such a cell's ε∞, which here is 13.0."], "atoms_in_the_cell": {"As": 25, "Ga": 17, "Ge": 25, "Se": 30}, "density_g_per_cm3": 4.884, "youngs_modulus_gpa": 43.363, "mean_coordination": 3.237, "mean_bond_length_angstrom": 2.46, "formation_energy_ev_per_atom": -0.187, "static_dielectric_constant": 19.749, "refractive_index": 3.728, "tauc_gap_ev": 0.75, "bulk_modulus_gpa": 29.005, "shear_modulus_gpa": 17.334, "electronic_dielectric_constant": 12.999, "hse06_gap_between_levels_at_gamma_ev": 0.688, "failures": [], "structure_from_the_learned_potential": {"cubic_cell_side_angstrom": 13.506, "positions_angstrom": {"As": [[0.495, 11.925, 3.606], [12.05, 10.959, 2.453], [7.648, 8.359, 4.06], [13.111, 0.133, 13.144], [0.199, 11.395, 12.013], [3.904, 5.765, 3.323], [5.784, 1.899, 0.565], [9.065, 12.784, 0.588], [5.69, 2.156, 11.603], [11.6, 0.475, 11.321], [0.479, 5.329, 5.508], [6.799, 6.333, 5.167], [5.369, 13.016, 1.111], [9.618, 3.18, 0.358], [1.404, 9.052, 10.578], [3.669, 7.442, 13.41], [11.381, 1.058, 3.194], [6.327, 4.511, 11.534], [2.91, 13.261, 0.938], [5.462, 0.269, 3.517], [5.395, 9.177, 0.514], [13.445, 0.994, 9.685], [0.029, 7.718, 9.076], [6.577, 5.297, 1.696], [7.565, 1.637, 3.592]], "Ga": [[8.036, 12.45, 8.136], [2.796, 11.551, 8.285], [2.403, 4.232, 4.542], [9.731, 10.799, 6.117], [0.182, 10.285, 0.664], [7.397, 3.94, 4.816], [7.183, 5.792, 7.532], [9.102, 7.011, 12.355], [12.754, 3.507, 6.485], [12.406, 9.612, 8.089], [9.434, 0.359, 4.779], [9.063, 8.793, 9.182], [0.301, 3.388, 10.215], [10.932, 2.775, 11.782], [1.021, 10.868, 5.74], [10.446, 5.289, 9.648], [1.365, 7.07, 7.169]], "Ge": [[3.595, 9.582, 9.608], [8.052, 4.987, 13.25], [11.393, 12.992, 1.281], [12.806, 6.196, 3.578], [2.778, 7.554, 2.244], [9.752, 4.381, 4.302], [0.433, 8.238, 2.731], [3.274, 2.771, 11.653], [0.221, 0.884, 4.072], [4.498, 7.105, 5.29], [7.767, 10.169, 12.64], [5.478, 9.46, 4.616], [9.568, 12.073, 11.597], [7.008, 7.737, 1.771], [3.62, 6.044, 7.322], [8.117, 1.435, 1.115], [4.052, 9.647, 2.602], [2.194, 11.141, 1.922], [2.891, 1.055, 6.463], [2.084, 0.725, 10.842], [10.935, 3.381, 2.431], [4.863, 5.297, 13.405], [6.366, 11.88, 4.853], [2.472, 12.269, 12.233], [1.466, 7.052, 12.092]], "Se": [[9.417, 6.714, 7.946], [7.22, 3.427, 7.141], [2.96, 3.898, 0.275], [8.704, 11.558, 4.013], [10.543, 6.587, 4.211], [0.195, 1.178, 6.469], [11.152, 6.845, 11.291], [12.935, 3.908, 12.334], [0.286, 11.617, 7.865], [10.494, 2.988, 6.087], [5.334, 6.579, 8.864], [3.507, 0.362, 8.913], [7.808, 10.054, 7.476], [7.8, 13.156, 10.372], [3.212, 11.991, 5.863], [7.459, 8.293, 10.95], [13.258, 7.948, 0.26], [9.303, 3.304, 10.134], [2.545, 4.275, 9.988], [1.762, 8.645, 5.337], [9.085, 8.619, 0.716], [12.929, 4.475, 1.924], [10.804, 10.272, 9.766], [12.619, 4.701, 8.586], [3.797, 3.787, 6.462], [10.18, 13.073, 6.999], [2.032, 2.136, 3.263], [4.315, 10.976, 11.517], [11.593, 9.43, 5.834], [6.337, 13.377, 6.731]]}}, "structure_relaxed_by_dft": {"cubic_cell_side_angstrom": 13.504, "positions_angstrom": {"As": [[0.424, 11.916, 3.578], [12.01, 10.944, 2.398], [7.592, 8.397, 4.118], [13.101, 0.142, 13.112], [0.314, 11.373, 11.951], [3.954, 5.747, 3.321], [5.783, 1.907, 0.61], [9.024, 12.748, 0.635], [5.706, 2.109, 11.638], [11.582, 0.395, 11.258], [0.443, 5.295, 5.498], [6.746, 6.391, 5.213], [5.432, 12.993, 1.107], [9.639, 3.127, 0.332], [1.479, 9.085, 10.553], [3.744, 7.502, 13.367], [11.331, 1.077, 3.184], [6.392, 4.456, 11.484], [2.962, 13.28, 0.906], [5.434, 0.298, 3.492], [5.45, 9.202, 0.559], [13.47, 0.926, 9.686], [0.032, 7.709, 9.162], [6.593, 5.276, 1.665], [7.521, 1.68, 3.622]], "Ga": [[8.035, 12.432, 8.149], [2.834, 11.666, 8.189], [2.376, 4.244, 4.478], [9.74, 10.813, 6.124], [0.18, 10.274, 0.619], [7.374, 3.986, 4.883], [7.144, 5.847, 7.591], [9.103, 6.972, 12.37], [12.709, 3.482, 6.484], [12.374, 9.596, 8.142], [9.417, 0.431, 4.805], [9.035, 8.791, 9.207], [0.347, 3.329, 10.228], [10.931, 2.691, 11.732], [0.935, 10.852, 5.725], [10.473, 5.283, 9.637], [1.26, 7.005, 7.176]], "Ge": [[3.588, 9.705, 9.534], [8.08, 4.944, 13.249], [11.362, 13.016, 1.272], [12.801, 6.243, 3.589], [2.826, 7.531, 2.193], [9.727, 4.408, 4.269], [0.524, 8.262, 2.748], [3.288, 2.735, 11.717], [0.175, 0.873, 4.06], [4.422, 7.147, 5.304], [7.706, 10.082, 12.65], [5.41, 9.558, 4.641], [9.513, 12.028, 11.668], [7.01, 7.713, 1.828], [3.544, 6.058, 7.335], [8.117, 1.434, 1.16], [4.037, 9.665, 2.602], [2.174, 11.168, 1.904], [2.844, 1.133, 6.351], [2.114, 0.692, 10.853], [10.928, 3.398, 2.418], [4.893, 5.305, 13.343], [6.364, 11.922, 4.862], [2.598, 12.215, 12.204], [1.523, 7.074, 12.07]], "Se": [[9.425, 6.737, 7.955], [7.182, 3.497, 7.224], [2.973, 3.929, 0.306], [8.691, 11.597, 4.03], [10.516, 6.624, 4.165], [0.182, 1.165, 6.474], [11.177, 6.779, 11.338], [12.972, 3.755, 12.369], [0.318, 11.591, 7.917], [10.43, 3.033, 6.122], [5.238, 6.642, 8.892], [3.495, 0.458, 8.855], [7.805, 10.042, 7.472], [7.781, 13.129, 10.389], [3.199, 11.963, 5.774], [7.413, 8.208, 10.948], [13.343, 7.904, 0.227], [9.353, 3.263, 10.047], [2.593, 4.199, 9.997], [1.681, 8.618, 5.347], [9.083, 8.584, 0.749], [12.924, 4.524, 1.943], [10.775, 10.273, 9.801], [12.663, 4.696, 8.602], [3.793, 3.798, 6.417], [10.178, 13.088, 7.013], [2.081, 2.052, 3.306], [4.486, 10.989, 11.419], [11.629, 9.452, 5.848], [6.339, 13.396, 6.743]]}}, "run_times": ["melt and quench on a learned NEP in LAMMPS, and an anneal on PET-MAD-S 1.6, 6 runs (97 to 103 atoms): 953 to 1,318 s each on 4 vCPUs (AMD EPYC).", "r²SCAN+rVV10 relaxation in VASP, 6 runs (97 to 103 atoms): 324 to 533 s each on 16 vCPUs (AMD EPYC, Intel Xeon).", "r²SCAN response to a field in VASP, 4 runs (97 to 103 atoms): 1,578 to 2,501 s each on 16 vCPUs (AMD EPYC).", "r²SCAN+rVV10 force constants in VASP, 4 runs (97 to 103 atoms): 523 to 663 s each on 16 vCPUs (AMD EPYC).", "r²SCAN+rVV10 elastic constants in VASP, 6 runs (97 to 103 atoms): 667 to 1,186 s each on 16 vCPUs (AMD EPYC, Intel Xeon).", "HSE06 levels in VASP, 4 runs (97 to 103 atoms): 158 to 192 s each on 16 vCPUs (AMD EPYC, Intel Xeon).", "r²SCAN optical spectrum in VASP, 4 runs (97 to 103 atoms): 503 to 621 s each on 16 vCPUs (AMD EPYC)."]}